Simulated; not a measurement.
{"formula": "Cs2CuCl4", "space_group": "Pnma", "property": "relaxed structure and ground state", "method": {"name": "HSEsol", "program": "dft", "in_general": "The crystal is relaxed with density functional theory in a plane-wave PAW code, using HSEsol, a hybrid of PBEsol with a quarter of exact exchange at short range, with spin. DFT starts from a learned potential's guess (PET-MAD or PET-OMat) where that lies near the starting structure, and from the starting structure too where the guess goes far. A few collinear magnetic orders are tried wherever a moment survives, and the relaxation keeps the starting symmetry unless such an order lowers it. All this is at 0 K, for perfectly ordered crystals, without zero-point energy, spin–orbit coupling, a Hubbard U or long-range dispersion forces. Here r²SCAN relaxes each crystal first and searches its magnetic orders. HSEsol then relaxes it again on a coarser k-mesh, and its energy is corrected to the usual mesh by the change that r²SCAN shows between the two. In HSE06, where we tested it, that leaves an error of about 2 meV per atom in an insulator, and up to 20 in a metal. Where both functionals give a crystal no moments and a gap of over 0.15 eV, and r²SCAN shows that the coarser mesh displaces its structure, that is corrected in the same way.", "caveats": ["HSEsol keeps HSE06's screening length, which HSE06's authors chose partly by its agreement with 13 solids' measured band gaps, and this crystal may have been among them."]}, "structure": {"cell": {"a": 9.736, "b": 7.552, "c": 12.22}, "sites": [["Cs", "4c", 0.0099, 0.25, 0.1736], ["Cs", "4c", 0.1332, 0.25, 0.6009], ["Cu", "4c", 0.2311, 0.25, 0.9166], ["Cl", "4c", 0.0071, 0.25, 0.8759], ["Cl", "4c", 0.3475, 0.25, 0.0742], ["Cl", "8d", 0.2107, 0.0169, 0.3581]], "relaxed_in": "HSEsol", "starting_structure": "a measured one from the Crystallography Open Database", "before_relaxation": {"space_group": "Pnma", "cell": {"a": 9.76, "b": 7.609, "c": 12.397}, "sites": [["Cs", "4c", 0.0056, 0.25, 0.1748], ["Cs", "4c", 0.134, 0.25, 0.6032], ["Cu", "4c", 0.2305, 0.25, 0.9181], ["Cl", "4c", 0.0054, 0.25, 0.8812], ["Cl", "4c", 0.343, 0.25, 0.0751], ["Cl", "8d", 0.2063, 0.0112, 0.3556]]}}, "values": {"volume_Å3_per_atom": 32.09, "density_g_per_cm3": 3.48, "formation_energy_eV_per_atom": -1.565, "band_gap_eV": 2.49, "least_direct_gap_eV": 2.49, "magnetic_order": "ferromagnetic", "net_spin_moment_μB_per_formula_unit": 1.0, "largest_atomic_spin_moment_μB": 0.65}, "measured": ["Measured at an unlisted temperature: a = 9.760 Å, b = 7.609 Å and c = 12.397 Å (McGinnety, Journal of the American Chemical Society 94, 8406, 1972; COD 4124510). The relaxed volume is 2.4% smaller. In the measured cell, the relaxed fractional coordinates put every atom within 0.07 Å of its measured place."], "notes_on_the_results": {"notes": ["Relaxed Cs₂CuCl₄: space group Pnma, 28 atoms in the primitive cell, 32.09 Å³ per atom, 3.48 g/cm³", "Neighbours: Cs1 has 9 Cl at 3.43 to 3.83 Å and 1 Cu at 3.81 Å. Cs2 has 11 Cl at 3.51 to 4.03 Å and 2 Cu at 3.92 and 3.97 Å. Cu has 4 Cl (2 at 2.21, 1 at 2.23 and 1 at 2.24 Å) [CuCl₄, with angles of 99, 100, 131 and 133°]. Cl1 has 1 Cu at 2.24 Å and 5 Cs at 3.58 to 3.83 Å. Cl2 has 1 Cu at 2.23 Å and 5 Cs at 3.46 to 3.79 Å. Cl3 has 1 Cu at 2.21 Å and 5 Cs at 3.43 to 4.03 Å.", "DFT ends in this structure both from the starting structure and from a learned potential's guess. Those two relaxations were in r²SCAN, from whose result HSEsol went on.", "Formation energy: −1.565 eV per atom, from bcc Cs (space group Im-3m), fcc Cu (space group Fm-3m) and Cl₂ molecules.", "Magnetism: undecided, since HSEsol can't rank its best parallel and opposed orders. The results here are for the one that is ferromagnetic, with a net moment of 1.00 μB per formula unit (μ₀M = 0.052 T). The moments within atomic spheres, whose radii are about 0.4 of each atom's shortest bond and so grow with it, are Cu 0.65, Cl1 0.06, Cl2 0.06, Cl3 0.06 μB. r²SCAN searched the magnetic orders from ten collinear starts, and its best with opposed spins was then relaxed in HSEsol, as were parallel spins. In HSEsol it lies 0.5 meV per Cu below them, which is too little to rank them. In r²SCAN itself, the best order with opposed spins lies 0.7 meV per Cu below parallel spins.", "r²SCAN had relaxed the crystal to 33.12 Å³ per atom.", "Band gap (HSEsol): 2.49 eV, direct, at Γ. Both edges belong to the minority spin. On this structure r²SCAN's gap is 0.81 eV, and direct."]}, "run_times": {"this_calculation": ["The learned potential PET-MAD, first guess at the structure, which DFT may not use (28 atoms): 10 s on 4 vCPUs (AMD EPYC).", "r²SCAN single point, 4 runs (28 atoms): from 14 s (18 k-points, light settings) to 49 s (12 k-points, spin-polarised) on 4 vCPUs (AMD EPYC), summing to 2.1 min.", "r²SCAN single point, 19 runs (spin-polarised): from 10 s (28 atoms, 18 k-points, light settings) to 54 s (56 atoms, 24 k-points) on 16 vCPUs, summing to 7.8 min.", "r²SCAN relaxation, 2 runs (28 atoms, spin-polarised): 14 s (12 k-points, 3 steps) and 54 s (24 k-points, 6 steps) on 16 vCPUs (AMD EPYC).", "HSEsol single point, 5 runs (spin-polarised): from 2.6 min (28 atoms, 4 k-points) to 13 min (56 atoms, 2 k-points) on 32 vCPUs (AMD EPYC), summing to 38 min.", "PBEsol+U single point, 4 runs (spin-polarised): from 15 s (28 atoms, 4 k-points) to 41 s (56 atoms, 2 k-points) on 4 vCPUs (AMD EPYC), summing to 96 s.", "PBEsol+U search for the lowest filling of the orbitals, 2 runs (spin-polarised, light settings): 1.8 min (56 atoms, 2 k-points) and 2.7 min (28 atoms, 4 k-points) on 4 vCPUs (AMD EPYC).", "HSEsol relaxation, 2 runs (spin-polarised, 4 steps): 7.3 min (28 atoms, 4 k-points) and 40 min (56 atoms, 2 k-points) on 32 vCPUs (AMD EPYC).", "r²SCAN single point with band energies, 2 runs (28 atoms, 54 k-points, spin-polarised): 68 s (bands at 4 k-points) and 82 s (bands at 57 k-points) on 16 vCPUs (Intel Xeon).", "Together these used 50 vCPU-hours."]}}